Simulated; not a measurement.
{"formula": "CaP7", "space_group": "P2_1/c", "property": "Seebeck coefficient against doping and temperature", "of": {"carriers": "holes"}, "method": {"name": "Boltzmann equation at a constant relaxation time, on r²SCAN's bands with spin–orbit coupling", "program": "The DFT code and BoltzTraP2 26.3.1", "known_error": "In our only tests with gaps over 1 eV in r²SCAN, on three oxides and TiCoSb, whose gaps reach 2.2 eV, it fell short of all 14 measured coefficients, typically by a third. Our checks add no k-points between the lines that a note describes, so a value can occasionally be off by several times what they show, above all where many bands cross near an edge, as in a supercell."}, "notes": ["Each mass is that of one parabolic band with as many holes and the same conductivity or Seebeck coefficient. Those are of the holes alone, and count the undoped crystal's own among them.", "The values without an axis are for grains of all orientations side by side. In so low a symmetry the axes are the conductivity's principal ones, which are found anew at each doping and temperature.", "While one sign of carrier conducts, the coefficient depends on how the relaxation time changes with energy, and not on its length. The second set of values has scattering in proportion to the density of states, which in doped crystals missed measurements by more, nearly always falling short, and sometimes had the wrong sign.", "The highest power factor is sought among the dopings of 10¹⁷ to 10²¹ per cm³ that give the coefficient the carriers' own sign, and leave the Fermi level within 0.5 eV of the gap.", "Doping only moves the Fermi level in the static crystal's bands, which is crude at 10²¹ per cm³. Phonon drag and polarons are left out, and whether the crystal can be so doped or so heated isn't calculated.", "The remaining notes are on the crystal's structure and ground state.", "The gap in r²SCAN is typically 20 to 30% too narrow, by our tests."], "caution": "Some of these results are doubtful; see the notes after them.", "values": {"net_doping_per_cm3": [1e+18, 1e+19, 1e+20, 1e+21], "seebeck_coefficient_microvolt_per_K": {"300 K": [577, 380, 193, 52], "600 K": [665, 467, 272, 99], "900 K": [658, 512, 315, 128]}, "seebeck_coefficient_with_scattering_by_density_of_states_microvolt_per_K": {"300 K": [520, 324, 145, 20], "600 K": [614, 416, 223, 51], "900 K": [576, 462, 266, 80]}, "seebeck_coefficient_by_axis_microvolt_per_K": {"best conducting": {"300 K": [587, 390, 202, 41], "600 K": [662, 464, 267, 121], "900 K": [691, 528, 332, 147]}, "second": {"300 K": [574, 378, 192, 66], "600 K": [675, 477, 283, 79], "900 K": [653, 500, 302, 108]}, "third": {"300 K": [558, 360, 172, 46], "600 K": [641, 443, 249, 83], "900 K": [556, 491, 296, 115]}}, "conductivity_over_relaxation_time_1e18_per_ohm_m_s": {"300 K": [0.023, 0.23, 2.2, 17], "600 K": [0.019, 0.19, 1.9, 16], "900 K": [0.017, 0.16, 1.6, 13]}, "conductivity_over_relaxation_time_by_axis_1e18_per_ohm_m_s": {"best conducting": {"300 K": [0.029, 0.29, 2.9, 24], "600 K": [0.026, 0.26, 2.5, 22], "900 K": [0.023, 0.22, 2.2, 20]}, "second": {"300 K": [0.029, 0.28, 2.7, 22], "600 K": [0.025, 0.25, 2.4, 20], "900 K": [0.022, 0.21, 2.0, 16]}, "third": {"300 K": [0.011, 0.11, 0.96, 5.4], "600 K": [0.0076, 0.075, 0.71, 4.9], "900 K": [0.0063, 0.057, 0.55, 4.1]}}, "undoped_seebeck_coefficient_microvolt_per_K": {"600 K": -240, "900 K": -137}, "undoped_seebeck_coefficient_with_scattering_by_density_of_states_microvolt_per_K": {"600 K": -565, "900 K": -320}, "undoped_seebeck_coefficient_by_axis_microvolt_per_K": {"best conducting": {"600 K": -148, "900 K": null}, "second": {"600 K": -282, "900 K": -107}, "third": {"600 K": -342, "900 K": -291}}, "undoped_conductivity_over_relaxation_time_1e18_per_ohm_m_s": {"600 K": 7.4e-05, "900 K": 0.0059}, "undoped_conductivity_over_relaxation_time_by_axis_1e18_per_ohm_m_s": {"best conducting": {"600 K": 8.9e-05, "900 K": 0.007}, "second": {"600 K": 8.3e-05, "900 K": 0.0068}, "third": {"600 K": 4.8e-05, "900 K": 0.0038}}, "undoped_carriers_of_each_sign_per_cm3": {"600 K": 1500000000000000.0, "900 K": 1.5e+17}, "fermi_level_below_the_valence_band_top_eV": {"300 K": [-0.11, -0.05, 0.02, 0.17], "600 K": [-0.28, -0.16, -0.03, 0.15], "900 K": [-0.47, -0.29, -0.11, 0.12]}, "conductivity_mass_in_electron_masses": {"300 K": [1.2, 1.2, 1.3, 1.6], "600 K": [1.5, 1.5, 1.5, 1.8], "900 K": [1.7, 1.7, 1.8, 2.1]}, "seebeck_mass_in_electron_masses": {"300 K": [1.9, 1.9, 1.9, 1.8], "600 K": [1.9, 1.9, 1.9, 1.8], "900 K": [1.8, 1.8, 1.8, 1.6]}, "highest_power_factor_over_relaxation_time_1e10_W_per_m_K2_s": {"300 K": 8.7, "600 K": 18, "900 K": 24}, "doping_at_that_power_factor_per_cm3": {"300 K": 2e+20, "600 K": 4e+20, "900 K": 5e+20}, "seebeck_coefficient_at_that_power_factor_microvolt_per_K": {"300 K": 149, "600 K": 162, "900 K": 179}, "gap_of_these_bands_eV": 1.19}, "structure": {"cell": {"a": 10.416, "b": 5.698, "c": 13.187, "beta": 122.76}, "sites": [["Ca", "4e", 0.2411, 0.1054, 0.2769], ["P", "4e", 0.0002, 0.5395, 0.9173], ["P", "4e", 0.0437, 0.2014, 0.8636], ["P", "4e", 0.2153, 0.0514, 0.0404], ["P", "4e", 0.223, 0.702, 0.9715], ["P", "4e", 0.3613, 0.5886, 0.2754], ["P", "4e", 0.4193, 0.5608, 0.1388], ["P", "4e", 0.4252, 0.2146, 0.0666]], "relaxed_in": "r²SCAN", "starting_structure": "a guess, made by putting other elements into another crystal's structure, and relaxing or resizing it with learned potentials"}, "ground_state": {"method": "r²SCAN", "program": "dft", "energy_above_hull_meV_per_atom": 0, "magnetic_order": "none"}, "notes_on_the_results": {"notes": ["The undoped crystal's own electrons and holes change the coefficient by 10 μV/K or more up to 10¹⁸ per cm³ at 900 K, and the second set's often at heavier doping and lower temperature too. Those values hang on the gap, and on giving electrons and holes the same relaxation time. r²SCAN usually makes a gap too narrow. HSE06 gives these bands a gap of 1.62 eV.", "The bands have a gap of 1.19 eV, against a gap of 1.19 eV without spin–orbit coupling.", "Within 0.3 eV of their top, the valence bands have maxima at a point near k = (0.03, 0, −0.42) (one valley). Here k is in the reciprocal axes of the conventional cell. Valleys with a barrier of under 15 meV between them count as one. Where two bands cross, the interpolation can make the crossing look like a valley.", "The sums count the calculated bands' states within 1.2 eV of the band edges, with BoltzTraP2's limit on the Fermi function's argument (fd._FD_XMAX) set to 60. For the second set, our script finds the mean squared velocity at each energy in bins of 0.005 meV, on up to eight randomly shifted k-meshes.", "BoltzTraP2 interpolated the bands from 2,073 k-points that symmetry leaves distinct, and misses further points near the edges by about 1 meV. The crystal's lattice planes lie up to 11.1 Å apart, so each k-point near a band edge was put on a line of 16 across the zone, at right angles to those planes. As a check, the sums were repeated with lines of half as many, and with a Fourier series that is smoother from one line to the next, each time with other random shifts. That changes the given tables of Seebeck coefficients and conductivities by 5% or less, with a coefficient's size taken as at least 86 μV/K and at most 500. Any that it changes by over 5%, or doesn't give, is null, as is an axis's coefficient wherever its conductivity is. So is any mass or power factor that rests on one, or itself changes by over 10%, or whose best doping isn't settled.", "The undoped values hang on the gap, and the coefficient above all on the assumption that electrons and holes have the same relaxation time. At 600 K they hold only for a perfect crystal, since a real one's defects can outnumber so few carriers. At 300 K so few carriers cross the gap that they aren't given."]}, "run_times": {"this_property": ["r²SCAN+SOC single point with band energies, 3 runs (32 atoms, 18 k-points): from 44 s (bands at 21 k-points) to 4.2 min (bands at 132 k-points) on 16 vCPUs (Intel Xeon), summing to 8.4 min.", "r²SCAN+SOC single point with band energies, 9 runs (32 atoms, 18 k-points, bands at 202 k-points): 3.3 to 12 min each on 16 vCPUs (Intel Xeon), summing to 60 min.", "BoltzTraP2, band interpolation and Boltzmann transport, 3 runs (32 atoms, 20 bands): from 28 s (1,045 irreducible k-points) to 60 s (2,073 irreducible k-points) on 4 vCPUs (AMD EPYC), summing to 2.2 min.", "BoltzTraP2, band interpolation and search for valleys (32 atoms, 20 bands, 261 irreducible k-points): 2 s on 4 vCPUs (AMD EPYC).", "Together these used 18 vCPU-hours."]}}